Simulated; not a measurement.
{"formula": "RuBiSb", "space_group": "P2_1/c", "property": "Bader charges", "method": {"name": "r²SCAN, with Bader's analysis of the density", "program": "our DFT code", "known_error": "In our tests on over 100 crystals, our DFT code's and VASP's mean charges of an element differed by 0.01 e in the median, and by about 0.3 e at most, in perchlorates, where our DFT code's match a calculation with all the electrons."}, "notes": ["A Bader charge is not an oxidation state: in a salt it's usually smaller, and in an alloy it also counts how the atoms share the space.", "Our own script averages the atoms' charges, and gives any maximum of the density on a bond between two like atoms of a non-metal or metalloid to those atoms.", "The values leave out spin–orbit coupling.", "The remaining notes are on the crystal's structure and ground state.", "The ground state's two gaps alone don't show whether spin–orbit coupling has inverted the bands.", "Without spin–orbit coupling, the gap in r²SCAN of a compound of Pb, Bi or Po can be far wider than the real one, as it is in PbTe and Bi₂Te₃."], "structure": {"cell": {"a": 6.55, "b": 6.838, "c": 6.922, "beta": 118.2}, "sites": [["Ru", "4e", 0.2414, 0.0061, 0.4929], ["Bi", "4e", 0.3403, 0.6416, 0.6773], ["Sb", "4e", 0.1553, 0.145, 0.8075]], "relaxed_in": "r²SCAN", "starting_structure": "a calculated one from the Alexandria database"}, "values": {"mean_charges_e": {"Ru": -0.38, "Bi": 0.24, "Sb": 0.14}, "mean_basin_volumes_Å3": {"Ru": 19.0, "Bi": 25.2, "Sb": 24.1}}, "ground_state": {"method": "r²SCAN", "program": "our DFT code", "energy_above_hull_meV_per_atom": 42, "magnetic_order": "none"}, "run_times": {"this_property": ["Our DFT code, r²SCAN single point with Bader charges (12 atoms, 336 k-points): 23 s on 16 vCPUs (AMD EPYC)."]}}